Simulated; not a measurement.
{"formula": "Ca4Sb2O", "space_group": "P2_1/m", "property": "electric field gradients and quadrupole couplings", "method": {"name": "r²SCAN+rVV10", "program": "dft", "known_error": "In our tests on 74 crystals, 83 quadrupole couplings of various elements lay typically 10% from the measured ones, and within 25% four times in five, though small ones can be far off."}, "notes": ["The gradients are for atoms at rest. Vzz is the tensor's principal value of largest size. A coupling is the size of eQVzz/h, for the isotope's tabulated quadrupole moment Q (Stone, IAEA, INDC(NDS)-0833, 2021). A site's number counts its element's sites in the structure's order.", "Spin–orbit coupling is left out, which can move the gradients at and beside Sb. In our tests it moved some heavy elements' by next to nothing, and Bi's in Bi₂Se₃ by over half.", "The remaining notes are on the crystal's structure and ground state.", "Without spin–orbit coupling, a narrow gap in r²SCAN+rVV10 of a compound of Sb, Te, Hg or Tl can be too wide as well as too narrow."], "caution": "Some of these results are doubtful; see the notes after them.", "values": {"sites": {"Ca1": {"Vzz_1e21_V_per_m2": -6.77, "asymmetry": 0.02, "isotope": "43Ca", "quadrupole_coupling_size_MHz": 6.68, "highest_NQR_line_MHz": 1.43}, "Ca2": {"Vzz_1e21_V_per_m2": -4.66, "asymmetry": 0.47, "isotope": "43Ca", "quadrupole_coupling_size_MHz": 4.6, "highest_NQR_line_MHz": 0.963}, "Ca3": {"Vzz_1e21_V_per_m2": -1.87, "asymmetry": 0.47, "isotope": "43Ca", "quadrupole_coupling_size_MHz": 1.85, "highest_NQR_line_MHz": 0.386}, "Sb1": {"Vzz_1e21_V_per_m2": -6.28, "asymmetry": 0.89, "Vzz_axis": "at 81° to its shortest bond (to Ca)", "isotope": "121Sb", "quadrupole_coupling_size_MHz": 82.4, "highest_NQR_line_MHz": 22.2}, "Sb2": {"Vzz_1e21_V_per_m2": -11.5, "asymmetry": 0.82, "Vzz_axis": "along c", "isotope": "121Sb", "quadrupole_coupling_size_MHz": 152, "highest_NQR_line_MHz": 41.3}, "O": {"Vzz_1e21_V_per_m2": -0.83, "asymmetry": 0.38, "isotope": "17O", "quadrupole_coupling_size_MHz": 0.516, "highest_NQR_line_MHz": 0.151}}}, "structure": {"cell": {"a": 6.542, "b": 6.853, "c": 9.214, "beta": 110.75}, "sites": [["Ca", "2e", 0.0694, 0.25, 0.3443], ["Ca", "2e", 0.1309, 0.25, 0.9545], ["Ca", "4f", 0.4935, 0.5098, 0.7318], ["Sb", "2e", 0.6921, 0.25, 0.0314], ["Sb", "2e", 0.8067, 0.25, 0.5827], ["O", "2e", 0.2824, 0.25, 0.2108]], "relaxed_in": "r²SCAN+rVV10", "starting_structure": "a calculated one from the Alexandria database"}, "ground_state": {"method": "r²SCAN+rVV10", "program": "dft", "energy_above_hull_meV_per_atom": 120, "magnetic_order": "none"}, "notes_on_the_results": {"notes": ["By Löwdin's projections, Sb1's p orbital along the axis of Vzz holds 1.44 electrons, and the two across it 1.41 each on average; Sb2's p orbital along the axis of Vzz holds 1.47 electrons, and the two across it 1.42 each on average. These counts move charge from anions to cations, so they compare only between sites with like neighbours, and to about 0.03 electron. In our tests an imbalance of under 0.2 electron followed the gradient poorly.", "Where the asymmetry is near 1, Vzz's sign and axis say little.", "The remaining notes are on the crystal's structure and ground state.", "The crystal lies 120 meV per atom above another structure of this formula, a measured one (COD 7221475) in space group I4/mmm."]}, "run_times": {"this_property": ["r²SCAN+rVV10 single point with electric field gradients (14 atoms, 96 k-points): 7 s on 16 vCPUs (AMD EPYC).", "r²SCAN+rVV10 single point (14 atoms, 96 k-points): 17 s on 16 vCPUs (Intel Xeon).", "Together these used 6.4 vCPU-minutes."]}}